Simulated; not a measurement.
{"formula": "Fe2MnAl", "space_group": "Immm", "property": "relaxed structure and formation energy", "method": {"name": "r²SCAN", "program": "dft", "known_error": "On magnetic metals in our tests, it missed measured formation enthalpies by 0.08 eV per atom and volumes by 2% on average. Its competing phases and elements may have used any of our builds. Put on one zero, their energies agreed within 0.13 meV per atom in nine of ten, but about one magnetic run in fifty ended in another state."}, "notes": ["A learned potential took the relaxation's first steps, and DFT finished it. No distortion of lower symmetry was looked for, except any that an order of spins or orbitals brings, so the crystal may be unstable against one.", "The hull is built from a list of measured and predicted phases of these elements, in the same method. Most of those were relaxed by a learned potential and then loosely by DFT, which in a few left the potential's cell as it was.", "In our tests the cohesive energies of 22 transition metals missed by 0.4 eV per atom on average, and a compound carries its elements' errors in proportion.", "The states at the Fermi level are averaged over about 0.1 eV.", "r²SCAN puts the magnetic metals Cr, Fe and Co too low in energy beside many of their compounds, so one that has been made can seem unstable, most of all where that element is among its competing phases. In our tests, the formation energies of CoSb, Co₂P, Zr₂Co, HfCo₂, FeGe, FeSi and Cr₃Si lay about 0.1 to 0.2 eV per atom above measured ones, but those of Pt's alloys with Cr or Fe (CrPt₃, FePt, FePt₃ and Fe₃Pt) lay about as far below.", "r²SCAN can give a metal moments that are too large, or that the real one lacks, and can choose the wrong order."], "caution": "Some of these results are doubtful; see the notes after them.", "values": {"formation_energy_eV_per_atom": -0.113, "energy_above_hull_meV_per_atom": 75, "cohesive_energy_eV_per_atom": 4.15, "band_gap_eV": 0.0, "states_at_fermi_level_per_eV_per_atom": 0.59, "unenhanced_sommerfeld_coefficient_mJ_per_K2_per_mol_of_atoms": 1.4, "density_g_per_cm3": 6.37, "volume_Å3_per_atom": 12.61, "magnetic_order": "antiferromagnetic", "kind_of_order_is_decided_in_this_method": false, "net_moment_μB_per_formula_unit": 0.0, "dimensions_of_bonding": 3, "is_polar": false, "nearest_neighbours_Å": {"Fe–Mn": 2.53, "Mn–Al": 2.56}, "neighbours": {"Fe": "4 Mn (2 at 2.53 and 2 at 2.80 Å), 4 Fe at 2.56 Å and 4 Al (2 at 2.57 and 2 at 2.75 Å) [cuboctahedron]", "Mn": "8 Fe (4 at 2.53 and 4 at 2.80 Å) and 4 Al at 2.56 Å [cuboctahedron]", "Al": "4 Mn at 2.56 Å and 8 Fe (4 at 2.57 and 4 at 2.75 Å) [cuboctahedron]"}, "shortest_distances_of_other_pairs_Å": {"Mn–Mn": 3.28, "Al–Al": 3.28}, "lowest_mixture_of_other_formulas": [{"formula": "Fe3Al", "space_group": "R-3m", "share_of_atoms": 0.667, "formation_energy_eV_per_atom": -0.188, "structure_is_from": "our own calculations"}, {"formula": "Mn3Al", "space_group": "I4/mmm", "share_of_atoms": 0.333, "formation_energy_eV_per_atom": -0.186, "structure_is_from": "our own calculations"}], "energy_above_that_mixture_meV_per_atom": 75}, "measured": ["Measured on Fe2MnAl (L2_1, Fm-3m): saturation moment per atom 0.395 μB.", "Measured on MnAlFe2 (Fm-3m): saturation moment per atom 0.395 μB (magnetization).", "Measured on AlFe2Mn (Fm-3m): saturation moment per atom 0.295 μB (spontaneous magnetisation)."], "structure": {"cell": {"a": 3.276, "b": 3.941, "c": 7.814}, "sites": [["Fe", "4i", 0, 0, 0.2459], ["Mn", "2b", 0, 0.5, 0.5], ["Al", "2d", 0.5, 0, 0.5]], "relaxed_in": "r²SCAN", "before_relaxation": {"source": "a calculated one from the Alexandria database", "space_group": "Immm", "cell": {"a": 2.945, "b": 4.06, "c": 8.013}, "sites": [["Fe", "4i", 0, 0, 0.2416], ["Mn", "2b", 0, 0.5, 0.5], ["Al", "2d", 0.5, 0, 0.5]]}}, "notes_on_the_results": {"notes": ["The formation energy is relative to ferromagnetic bcc Fe, antiferromagnetic δ-Mn (lower in r²SCAN than its usual form) and fcc Al.", "Another structure of this formula, one from the Materials Project in space group F-43m, lies 61 meV per atom below the crystal. That structure has a formation energy of −0.173 eV per atom and 12.6 Å³ per atom, and is listed with 4 atoms in its primitive cell. On its own mesh of k-points, that structure's gap is zero in r²SCAN.", "Another structure of this formula, one from the Materials Project in space group I4/mmm, lies 11 meV per atom above the crystal.", "The magnetic order is undecided, since the lowest states are too close to rank with confidence.", "Against the structure on which the magnetic orders were first compared, the lowest one's relaxation strains the crystal by up to 3.4%."]}, "run_times": {"relaxation_and_ground_state": ["The learned potential PET-OMat, first guess at the structure, which DFT may not use (4 atoms): 7 s on 4 vCPUs (AMD EPYC).", "r²SCAN single point, 13 runs (spin-polarised): from 8 s (4 atoms, 192 k-points) to 24 s (8 atoms, 432 k-points, light settings) on 4 vCPUs (Intel Xeon), summing to 3.3 min.", "r²SCAN single point, 8 runs (8 atoms, spin-polarised): from 5 s (480 k-points, light settings) to 41 s (2,160 k-points) on 16 vCPUs (Intel Xeon), summing to 91 s.", "r²SCAN relaxation, 5 runs (spin-polarised): from 8 s (4 atoms, 768 k-points, 8 steps) to 32 s (4 atoms, 4,320 k-points, 6 steps) on 16 vCPUs, summing to 77 s.", "r²SCAN single point with band energies (8 atoms, 2,160 k-points, bands at 350 k-points, spin-polarised): 26 s on 16 vCPUs (Intel Xeon).", "Together these used 65 vCPU-minutes."]}}